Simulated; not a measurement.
{"formula": "Ba2MgBi2", "space_group": "Ibam", "property": "Seebeck coefficient against doping and temperature", "of": {"carriers": "electrons"}, "method": {"name": "Boltzmann equation at a constant relaxation time, on r²SCAN's bands with spin–orbit coupling and without rVV10", "program": "The DFT code and BoltzTraP2 26.3.1", "known_error": "In our tests on 18 doped crystals with gaps under 1 eV in r²SCAN, it missed 76 measured coefficients by 24 μV/K in the median, and nine in ten by under 100."}, "notes": ["BoltzTraP2 interpolated the bands from 183 k-points that symmetry leaves distinct, and misses further points near the edges by about 1 meV.", "Each mass is that of one parabolic band with as many electrons and the same conductivity or Seebeck coefficient. Those are of the electrons alone, and count the undoped crystal's own among them.", "The values without an axis are for grains of all orientations side by side.", "While one sign of carrier conducts, the coefficient depends on how the relaxation time changes with energy, and not on its length. The second set of values has scattering in proportion to the density of states, which in doped crystals missed measurements by more, nearly always falling short, and sometimes had the wrong sign.", "Doping only moves the Fermi level in the static crystal's bands, which is crude at 10²¹ per cm³. Phonon drag and polarons are left out, and whether the crystal can be so doped or so heated isn't calculated.", "The remaining notes are on the crystal's structure and ground state.", "The ground state's two gaps alone don't show whether spin–orbit coupling has inverted the bands.", "Without spin–orbit coupling, the gap in r²SCAN+rVV10 of a compound of Pb, Bi or Po can be far wider than the real one, as it is in PbTe and Bi₂Te₃.", "With spin–orbit coupling a gap in r²SCAN+rVV10 is usually too narrow, unless the bands are inverted, so it needn't be nearer the real one than the gap without."], "caution": "Some of these results are doubtful; see the notes after them.", "values": {"net_doping_per_cm3": [1e+18, 1e+19, 1e+20, 1e+21], "seebeck_coefficient_microvolt_per_K": {"300 K": [-425, -237, -116, -45], "600 K": [-238, -367, -208, -86], "900 K": [-35, -212, -266, -119]}, "seebeck_coefficient_with_scattering_by_density_of_states_microvolt_per_K": {"300 K": [-351, -163, -29, -21], "600 K": [-195, -256, -97, -39], "900 K": [-10, -135, -153, -59]}, "seebeck_coefficient_by_axis_microvolt_per_K": {"a": {"300 K": [-452, -267, -151, -63], "600 K": [-265, -427, -261, -111], "900 K": [-65, -260, -318, -146]}, "b": {"300 K": [-445, -257, -128, -35], "600 K": [-285, -378, -208, -70], "900 K": [-121, -263, -257, -100]}, "c": {"300 K": [-402, -212, -83, -41], "600 K": [-172, -325, -173, -80], "900 K": [76, -115, -236, -117]}}, "conductivity_over_relaxation_time_1e18_per_ohm_m_s": {"300 K": [0.056, 0.54, 4.5, 33], "600 K": [0.091, 0.45, 4.1, 32], "900 K": [0.6, 0.71, 3.7, 31]}, "conductivity_over_relaxation_time_by_axis_1e18_per_ohm_m_s": {"a": {"300 K": [0.02, 0.2, 2.1, 31], "600 K": [0.047, 0.23, 2.5, 31], "900 K": [0.4, 0.48, 2.8, 31]}, "b": {"300 K": [0.067, 0.67, 6.7, 45], "600 K": [0.12, 0.63, 6.0, 43], "900 K": [0.73, 0.93, 5.3, 39]}, "c": {"300 K": [0.081, 0.76, 4.7, 24], "600 K": [0.11, 0.49, 3.8, 23], "900 K": [0.67, 0.72, 3.2, 22]}}, "undoped_seebeck_coefficient_microvolt_per_K": {"300 K": 36, "600 K": 4, "900 K": -11}, "undoped_seebeck_coefficient_with_scattering_by_density_of_states_microvolt_per_K": {"300 K": -31, "600 K": -11, "900 K": 7}, "undoped_seebeck_coefficient_by_axis_microvolt_per_K": {"a": {"300 K": -33, "600 K": 9, "900 K": -37}, "b": {"300 K": 87, "600 K": -59, "900 K": -99}, "c": {"300 K": 4, "600 K": 69, "900 K": 99}}, "undoped_conductivity_over_relaxation_time_1e18_per_ohm_m_s": {"300 K": 0.0005, "600 K": 0.08, "900 K": 0.6}, "undoped_conductivity_over_relaxation_time_by_axis_1e18_per_ohm_m_s": {"a": {"300 K": 0.00016, "600 K": 0.041, "900 K": 0.4}, "b": {"300 K": 0.00064, "600 K": 0.1, "900 K": 0.72}, "c": {"300 K": 0.00069, "600 K": 0.096, "900 K": 0.68}}, "undoped_carriers_of_each_sign_per_cm3": {"300 K": 4200000000000000.0, "600 K": 8.7e+17, "900 K": 7.7e+18}, "fermi_level_above_the_conduction_band_bottom_eV": {"300 K": [-0.06, 0.0, 0.11, 0.3], "600 K": [-0.17, -0.07, 0.07, 0.29], "900 K": [-0.2, -0.16, 0.01, 0.27]}, "conductivity_mass_in_electron_masses": {"300 K": [0.5, 0.52, 0.63, 0.84], "600 K": [0.62, 0.63, 0.69, 0.87], "900 K": [0.73, 0.73, 0.76, 0.91]}, "seebeck_mass_in_electron_masses": {"300 K": [0.59, 0.61, 0.93, 1.5], "600 K": [0.91, 0.93, 1.1, 1.5], "900 K": [1.2, 1.2, 1.3, 1.5]}, "highest_power_factor_over_relaxation_time_1e10_W_per_m_K2_s": {"300 K": 8.2, "600 K": 25, "900 K": 44}, "doping_at_that_power_factor_per_cm3": {"300 K": 4e+20, "600 K": 5e+20, "900 K": 8e+20}, "seebeck_coefficient_at_that_power_factor_microvolt_per_K": {"300 K": -70, "600 K": -115, "900 K": -135}, "with_a_coefficient_of_at_least_100_microvolt_per_K": {"highest_power_factor_over_relaxation_time_1e10_W_per_m_K2_s": {"300 K": 7.1}, "doping_at_that_power_factor_per_cm3": {"300 K": 2e+20}, "seebeck_coefficient_at_that_power_factor_microvolt_per_K": {"300 K": -101}}, "gap_of_these_bands_eV": 0.41}, "structure": {"cell": {"a": 7.52, "b": 14.541, "c": 7.16}, "sites": [["Ba", "8j", 0.191, 0.3597, 0], ["Mg", "4a", 0, 0, 0.25], ["Bi", "8j", 0.2161, 0.1145, 0]], "relaxed_in": "r²SCAN+rVV10", "starting_structure": "a guess, made by putting other elements into another crystal's structure, and relaxing or resizing it with learned potentials"}, "ground_state": {"method": "r²SCAN+rVV10", "program": "dft", "energy_above_hull_meV_per_atom": 0, "magnetic_order": "none"}, "notes_on_the_results": {"notes": ["The undoped crystal's own electrons and holes change the coefficient by 10 μV/K or more up to 10¹⁸ per cm³ at 600 K and up to 10¹⁹ at 900 K, and the second set's often at heavier doping and lower temperature too. Those values hang on the gap, and on giving electrons and holes the same relaxation time. r²SCAN usually makes a gap too narrow. HSE06 gives these bands a gap of 0.51 eV.", "The bands have a gap of 0.41 eV, against a gap of 0.87 eV without spin–orbit coupling.", "Within 0.3 eV of their bottom, the conduction bands have minima at the zone-boundary point k = (0, 1, 0) (one valley), at the zone-boundary point k = (0, 1, 0) (one valley, 0.11 eV higher) and at Γ (one valley, 0.20 eV higher). Here k is in the reciprocal axes of the conventional cell. Valleys with a barrier of under 15 meV between them count as one.", "The undoped values hang on the gap, and the coefficient above all on the assumption that electrons and holes have the same relaxation time. At 300, 600 and 900 K the two sets disagree even in its sign, so the bands alone don't settle it. At 300 K they hold only for a perfect crystal, since a real one's defects can outnumber so few carriers.", "The highest power factor is sought among the dopings of 10¹⁷ to 10²¹ per cm³ that give the coefficient the carriers' own sign, and leave the Fermi level within 0.5 eV of the gap. At 300 K its coefficient is under 100 μV/K in size, so the carriers' own conduction of heat would leave a poor thermoelectric."]}, "run_times": {"this_property": ["r²SCAN single point, 2 runs (10 atoms): 9 s (32 k-points) and 15 s (96 k-points) on 4 vCPUs (AMD EPYC).", "r²SCAN single point with band energies (10 atoms, 72 k-points, bands at 80 k-points): 12 s on 16 vCPUs (AMD EPYC).", "r²SCAN single point with band energies (10 atoms, 72 k-points, bands at 18 k-points): 17 s on 4 vCPUs (AMD EPYC).", "r²SCAN+SOC single point with band energies, 4 runs (10 atoms, 48 k-points): from 6 s (bands at 4 k-points) to 33 s (bands at 98 k-points) on 16 vCPUs (AMD EPYC), summing to 78 s.", "BoltzTraP2, band interpolation and Boltzmann transport (10 atoms, 9 bands, 183 irreducible k-points): 5 s on 4 vCPUs (Intel Xeon).", "BoltzTraP2, band interpolation and search for valleys (10 atoms, 9 bands, 183 irreducible k-points): 4 s on 4 vCPUs (Intel Xeon).", "Together these used 27 vCPU-minutes."]}}